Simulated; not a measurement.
{"series": "Hf0.5Zr0.5O2 with 2 X on cation sites and 2 W on cation sites, in a cell of 32 formula units, stress-free", "what_changes": "the element X", "about": "These values are gathered from the members' own records, and the series may have further members that aren't given here. A pair of members is compared in the methods that have both. The methods disagree on it if two put it in opposite orders, each by more than any stated margin, and it's otherwise too close to tell if one is within that margin. Signs are counted likewise. A percentage is null where the mean size is within the margin. Agreement between methods doesn't show that they're right.", "quantities": [{"quantity": "the monoclinic (P2₁/c) phase's energy over the polar phase's, in meV per formula unit", "methods_and_checks": ["DFT, from structures that the learned potential PET-MAD proposed. Each semilocal functional has its own relaxations, and any other method is a single point on those of r²SCAN+rVV10. The nearest checks against measurements follow, for r²SCAN+rVV10. The tetragonal phase's energy over the monoclinic's at 0 K, against the heats of that change in hot HfO2 and ZrO2: 28% too high on 2 values (mark 30%); the change is 98% off. This missed our marks. Whether the dopants with which one lab found a high remanent polarisation (Y, La, Sr, Ba, Nd, Sm and Er) favour polar over monoclinic HfO2, at 6.25%, more than those with a low one (Al, Ga, In, Mg, Co and Ni): 42 of 42 pairs go the right way. This met our marks. The order within either group wasn't tested. Which way HfO2's phases move with more Y, Sr, Ba, Mg or Ce, against experiment: 5 of 6 go the right way. This met our marks. The wrong one is Mg's."], "members": [{"member": "Mg", "r²SCAN+rVV10": -32.9, "r²SCAN": -48.6, "PBEsol": -49.9, "LDA": -38.3, "HSE06": -58.8}, {"member": "Ca", "r²SCAN+rVV10": -27.4, "r²SCAN": -43.1, "PBEsol": -45.1, "LDA": -33.5, "HSE06": -52.4}, {"member": "Sr", "r²SCAN+rVV10": -19.3, "r²SCAN": -35.1, "PBEsol": -37.1, "LDA": -25.0, "HSE06": -44.2}, {"member": "Ba", "r²SCAN+rVV10": -21.0, "r²SCAN": -39.6, "PBEsol": -31.1, "LDA": -15.0, "HSE06": -54.0}, {"member": "Zn", "r²SCAN+rVV10": -33.0, "r²SCAN": -49.0, "PBEsol": -50.3, "LDA": -38.7, "HSE06": -59.3}], "agreement": {"margin": 2.0, "all methods": {"on_each_member's_sign": {"agree": 5, "disagree": 0}, "on_each_pair's_order": {"agree": 7, "disagree": 1, "too_close_to_tell": 2}}, "r²SCAN against r²SCAN+rVV10": {"on_each_member's_sign": {"agree": 5, "disagree": 0}, "on_each_pair's_order": {"agree": 8, "disagree": 0, "too_close_to_tell": 2}, "mean_difference": -16.4, "mean_absolute_difference_as_percent_of_the_mean_size": 61.2, "mean_absolute_difference_in_changes_between_members_as_percent_of_their_mean_size": 15.5}, "PBEsol against r²SCAN+rVV10": {"on_each_member's_sign": {"agree": 5, "disagree": 0}, "on_each_pair's_order": {"agree": 8, "disagree": 0, "too_close_to_tell": 2}, "mean_difference": -16.0, "mean_absolute_difference_as_percent_of_the_mean_size": 59.8, "mean_absolute_difference_in_changes_between_members_as_percent_of_their_mean_size": 41.0}, "LDA against r²SCAN+rVV10": {"on_each_member's_sign": {"agree": 5, "disagree": 0}, "on_each_pair's_order": {"agree": 8, "disagree": 0, "too_close_to_tell": 2}, "mean_difference": -3.38, "mean_absolute_difference_as_percent_of_the_mean_size": 21.6, "mean_absolute_difference_in_changes_between_members_as_percent_of_their_mean_size": 62.3}, "HSE06 against r²SCAN+rVV10": {"on_each_member's_sign": {"agree": 5, "disagree": 0}, "on_each_pair's_order": {"agree": 7, "disagree": 0, "too_close_to_tell": 3}, "mean_difference": -27.0, "mean_absolute_difference_as_percent_of_the_mean_size": 101.1, "mean_absolute_difference_in_changes_between_members_as_percent_of_their_mean_size": 44.5}}}, {"quantity": "the tetragonal (P4₂/nmc) phase's energy over the polar phase's, in meV per formula unit", "methods_and_checks": ["DFT, from structures that the learned potential PET-MAD proposed. Each semilocal functional has its own relaxations, and any other method is a single point on those of r²SCAN+rVV10. The nearest checks against measurements follow, for r²SCAN+rVV10. The tetragonal phase's energy over the monoclinic's at 0 K, against the heats of that change in hot HfO2 and ZrO2: 28% too high on 2 values (mark 30%); the change is 98% off. This missed our marks. Whether the dopants with which one lab found a high remanent polarisation (Y, La, Sr, Ba, Nd, Sm and Er) favour polar over monoclinic HfO2, at 6.25%, more than those with a low one (Al, Ga, In, Mg, Co and Ni): 42 of 42 pairs go the right way. This met our marks. The order within either group wasn't tested. Which way HfO2's phases move with more Y, Sr, Ba, Mg or Ce, against experiment: 5 of 6 go the right way. This met our marks. The wrong one is Mg's."], "members": [{"member": "Mg", "note": "Its own record lists a doubt. The cell that is listed as tetragonal is so only on average. It has distorted with the cell's own period, and only 57% of the Hf and Zr that could have eight bonds keep them. An undistorted tetragonal phase would lie higher.", "r²SCAN+rVV10": 25.5, "r²SCAN": 20.4, "PBEsol": 25.3, "LDA": 27.1, "HSE06": 15.2}, {"member": "Ca", "note": "Its own record lists a doubt. The cell that is listed as tetragonal is so only on average. It has distorted with the cell's own period, and only 57% of the Hf and Zr that could have eight bonds keep them. An undistorted tetragonal phase would lie higher.", "r²SCAN+rVV10": 7.6, "r²SCAN": 4.6, "PBEsol": 10.1, "LDA": 6.5, "HSE06": 0.5}, {"member": "Sr", "note": "Its own record lists a doubt. The cell that is listed as tetragonal is so only on average. It has distorted with the cell's own period, and only 57% of the Hf and Zr that could have eight bonds keep them. An undistorted tetragonal phase would lie higher.", "r²SCAN+rVV10": -6.8, "r²SCAN": -9.9, "PBEsol": -3.6, "LDA": -7.1, "HSE06": -13.1}, {"member": "Ba", "note": "Its own record lists a doubt. The cell that is listed as tetragonal is so only on average. It has distorted with the cell's own period, and only 50% of the Hf and Zr that could have eight bonds keep them. An undistorted tetragonal phase would lie higher.", "r²SCAN+rVV10": -18.6, "r²SCAN": -15.7, "PBEsol": -15.9, "LDA": -20.0, "HSE06": -16.5}, {"member": "Zn", "note": "Its own record lists a doubt. Of the Hf and Zr that could have eight bonds in the tetragonal cell, fewer keep them in r²SCAN (39%) and PBEsol (39%) than in r²SCAN+rVV10 (71%). So that cell has distorted there, and part of the difference between the functionals is one of structure.", "r²SCAN+rVV10": 26.1, "PBEsol": 23.1, "LDA": 23.4, "HSE06": 19.4}]}, {"quantity": "the polar phase's gap, in eV", "methods_and_checks": ["DFT, from structures that the learned potential PET-MAD proposed. Each semilocal functional has its own relaxations, and any other method is a single point on those of r²SCAN+rVV10. The gap counts a defect's level. The nearest checks against measurements follow. The HSE06 gap, against a film of Hf0.5Zr0.5O2: 6% too high on 1 value (mark 10%). This met our marks."], "members": [{"member": "Mg", "r²SCAN+rVV10": 2.92, "r²SCAN": 2.96, "PBEsol": 2.57, "LDA": 2.54, "HSE06": 3.98}, {"member": "Ca", "r²SCAN+rVV10": 2.94, "r²SCAN": 2.97, "PBEsol": 2.58, "LDA": 2.54, "HSE06": 3.99}, {"member": "Sr", "r²SCAN+rVV10": 2.95, "r²SCAN": 2.98, "PBEsol": 2.58, "LDA": 2.55, "HSE06": 4.0}, {"member": "Ba", "r²SCAN+rVV10": 2.84, "r²SCAN": 2.93, "PBEsol": 2.44, "LDA": 2.36, "HSE06": 3.88}, {"member": "Zn", "r²SCAN+rVV10": 2.85, "r²SCAN": 2.9, "PBEsol": 2.52, "LDA": 2.47, "HSE06": 3.95}], "agreement": {"margin": 0.03, "all methods": {"on_each_member's_sign": {"agree": 5, "disagree": 0}, "on_each_pair's_order": {"agree": 4, "disagree": 0, "too_close_to_tell": 6}}, "r²SCAN against r²SCAN+rVV10": {"on_each_member's_sign": {"agree": 5, "disagree": 0}, "on_each_pair's_order": {"agree": 5, "disagree": 0, "too_close_to_tell": 5}, "mean_difference": 0.048, "mean_absolute_difference_as_percent_of_the_mean_size": 1.7, "mean_absolute_difference_in_changes_between_members_as_percent_of_their_mean_size": 45.2}, "PBEsol against r²SCAN+rVV10": {"on_each_member's_sign": {"agree": 5, "disagree": 0}, "on_each_pair's_order": {"agree": 6, "disagree": 0, "too_close_to_tell": 4}, "mean_difference": -0.362, "mean_absolute_difference_as_percent_of_the_mean_size": 12.5, "mean_absolute_difference_in_changes_between_members_as_percent_of_their_mean_size": 51.6}, "LDA against r²SCAN+rVV10": {"on_each_member's_sign": {"agree": 5, "disagree": 0}, "on_each_pair's_order": {"agree": 6, "disagree": 0, "too_close_to_tell": 4}, "mean_difference": -0.408, "mean_absolute_difference_as_percent_of_the_mean_size": 14.1, "mean_absolute_difference_in_changes_between_members_as_percent_of_their_mean_size": 71.0}, "HSE06 against r²SCAN+rVV10": {"on_each_member's_sign": {"agree": 5, "disagree": 0}, "on_each_pair's_order": {"agree": 5, "disagree": 0, "too_close_to_tell": 5}, "mean_difference": 1.06, "mean_absolute_difference_as_percent_of_the_mean_size": 36.6, "mean_absolute_difference_in_changes_between_members_as_percent_of_their_mean_size": 41.9}}}, {"quantity": "the barrier to uniform reversal by the tetragonal structure, in meV per formula unit", "methods_and_checks": ["DFT, from structures that the learned potential PET-MAD proposed. Each semilocal functional has its own relaxations, and any other method is a single point on those of r²SCAN+rVV10. A barrier is its top over the starting state, so it leaves out the larger climb from any lower structure on the way. Barriers have no measured values. The nearest checks against measurements follow, for r²SCAN+rVV10. The steepest slope of a uniform reversal's energy against its polarisation, on the route where it's least, against the coercive fields along c of (111) HfO2 films with Ce, Y or Zr: 7.7 times as large on 5 values (mark 50%). This missed our marks. Films switch by nuclei and moving walls."], "members": [{"member": "Mg", "r²SCAN+rVV10": 44.9, "r²SCAN": 40.1, "PBEsol": 43.4, "LDA": 43.9, "HSE06": 37.3}, {"member": "Ca", "r²SCAN+rVV10": 35.1, "r²SCAN": 30.3, "PBEsol": 35.3, "LDA": 37.1, "HSE06": 28.3}, {"member": "Sr", "r²SCAN+rVV10": 23.7, "r²SCAN": 17.8, "PBEsol": 24.8, "LDA": 27.9, "HSE06": 17.4}, {"member": "Ba", "r²SCAN+rVV10": 12.2, "r²SCAN": 5.7, "PBEsol": 14.5, "LDA": 18.3, "HSE06": 9.5}, {"member": "Zn", "r²SCAN+rVV10": 38.6, "r²SCAN": 38.4, "PBEsol": 45.0, "LDA": 39.2, "HSE06": 31.6}], "agreement": {"margin": 2.0, "all methods": {"on_each_member's_sign": {"agree": 5, "disagree": 0}, "on_each_pair's_order": {"agree": 9, "disagree": 0, "too_close_to_tell": 1}}, "r²SCAN against r²SCAN+rVV10": {"on_each_member's_sign": {"agree": 5, "disagree": 0}, "on_each_pair's_order": {"agree": 9, "disagree": 0, "too_close_to_tell": 1}, "mean_difference": -4.44, "mean_absolute_difference_as_percent_of_the_mean_size": 14.4, "mean_absolute_difference_in_changes_between_members_as_percent_of_their_mean_size": 17.1}, "PBEsol against r²SCAN+rVV10": {"on_each_member's_sign": {"agree": 5, "disagree": 0}, "on_each_pair's_order": {"agree": 9, "disagree": 0, "too_close_to_tell": 1}, "mean_difference": 1.7, "mean_absolute_difference_as_percent_of_the_mean_size": 7.4, "mean_absolute_difference_in_changes_between_members_as_percent_of_their_mean_size": 22.3}, "LDA against r²SCAN+rVV10": {"on_each_member's_sign": {"agree": 5, "disagree": 0}, "on_each_pair's_order": {"agree": 10, "disagree": 0}, "mean_difference": 2.38, "mean_absolute_difference_as_percent_of_the_mean_size": 9.0, "mean_absolute_difference_in_changes_between_members_as_percent_of_their_mean_size": 22.2}, "HSE06 against r²SCAN+rVV10": {"on_each_member's_sign": {"agree": 5, "disagree": 0}, "on_each_pair's_order": {"agree": 10, "disagree": 0}, "mean_difference": -6.08, "mean_absolute_difference_as_percent_of_the_mean_size": 19.7, "mean_absolute_difference_in_changes_between_members_as_percent_of_their_mean_size": 13.1}}}, {"quantity": "the barrier to uniform reversal across the cation planes, in meV per formula unit", "methods_and_checks": ["DFT, from structures that the learned potential PET-MAD proposed. Each semilocal functional has its own relaxations, and any other method is a single point on those of r²SCAN+rVV10. A barrier is its top over the starting state, so it leaves out the larger climb from any lower structure on the way. Barriers have no measured values. The nearest checks against measurements follow, for r²SCAN+rVV10. The steepest slope of a uniform reversal's energy against its polarisation, on the route where it's least, against the coercive fields along c of (111) HfO2 films with Ce, Y or Zr: 7.7 times as large on 5 values (mark 50%). This missed our marks. Films switch by nuclei and moving walls."], "members": [{"member": "Mg", "r²SCAN+rVV10": 134.5, "r²SCAN": 146.6, "PBEsol": 137.1, "LDA": 134.2, "HSE06": 163.2}, {"member": "Ca", "r²SCAN+rVV10": 135.2, "r²SCAN": 146.9, "PBEsol": 137.5, "LDA": 135.1, "HSE06": 164.2}, {"member": "Sr", "r²SCAN+rVV10": 126.9, "r²SCAN": 138.4, "PBEsol": 129.1, "LDA": 126.7, "HSE06": 156.3}, {"member": "Ba", "r²SCAN+rVV10": 116.8, "r²SCAN": 129.8, "PBEsol": 115.6, "LDA": 116.2, "HSE06": 148.2}, {"member": "Zn", "r²SCAN+rVV10": 130.5, "r²SCAN": 142.8, "PBEsol": 133.3, "LDA": 130.5, "HSE06": 160.0}], "agreement": {"margin": 2.0, "all methods": {"on_each_member's_sign": {"agree": 5, "disagree": 0}, "on_each_pair's_order": {"agree": 9, "disagree": 0, "too_close_to_tell": 1}}, "r²SCAN against r²SCAN+rVV10": {"on_each_member's_sign": {"agree": 5, "disagree": 0}, "on_each_pair's_order": {"agree": 9, "disagree": 0, "too_close_to_tell": 1}, "mean_difference": 12.1, "mean_absolute_difference_as_percent_of_the_mean_size": 9.4, "mean_absolute_difference_in_changes_between_members_as_percent_of_their_mean_size": 8.1}, "PBEsol against r²SCAN+rVV10": {"on_each_member's_sign": {"agree": 5, "disagree": 0}, "on_each_pair's_order": {"agree": 9, "disagree": 0, "too_close_to_tell": 1}, "mean_difference": 1.74, "mean_absolute_difference_as_percent_of_the_mean_size": 1.7, "mean_absolute_difference_in_changes_between_members_as_percent_of_their_mean_size": 18.9}, "LDA against r²SCAN+rVV10": {"on_each_member's_sign": {"agree": 5, "disagree": 0}, "on_each_pair's_order": {"agree": 9, "disagree": 0, "too_close_to_tell": 1}, "mean_difference": -0.24, "mean_absolute_difference_as_percent_of_the_mean_size": 0.2, "mean_absolute_difference_in_changes_between_members_as_percent_of_their_mean_size": 3.2}, "HSE06 against r²SCAN+rVV10": {"on_each_member's_sign": {"agree": 5, "disagree": 0}, "on_each_pair's_order": {"agree": 9, "disagree": 0, "too_close_to_tell": 1}, "mean_difference": 29.6, "mean_absolute_difference_as_percent_of_the_mean_size": 23.0, "mean_absolute_difference_in_changes_between_members_as_percent_of_their_mean_size": 13.3}}}, {"quantity": "the barrier on the lowest free path found, in meV per formula unit", "methods_and_checks": ["DFT, from structures that the learned potential PET-MAD proposed. Each semilocal functional has its own relaxations, and any other method is a single point on those of r²SCAN+rVV10. A barrier is its top over the starting state, so it leaves out the larger climb from any lower structure on the way. On a free path the rows of atoms needn't reverse in step, so its barrier depends on the cell's size. The main method is r²SCAN+rVV10. The other methods have only the saddle that is highest in the main one. Barriers have no measured values. The nearest checks against measurements follow, for r²SCAN+rVV10. The steepest slope of a uniform reversal's energy against its polarisation, on the route where it's least, against the coercive fields along c of (111) HfO2 films with Ce, Y or Zr: 7.7 times as large on 5 values (mark 50%). This missed our marks. Films switch by nuclei and moving walls."], "members": [{"member": "Mg", "r²SCAN+rVV10": 35.6, "r²SCAN": 29.1, "PBEsol": 34.5, "LDA": 36.7, "HSE06": 26.1}, {"member": "Ca", "note": "Its own record lists a doubt. On the free path HSE06 has only a point at the r²SCAN+rVV10 top, and is much lower there. Its own top may lie elsewhere on that path and be higher.", "r²SCAN+rVV10": 24.4, "r²SCAN": 18.3, "PBEsol": 25.8, "LDA": 28.5, "HSE06": 14.4}, {"member": "Sr", "note": "Its own record lists a doubt. On the free path HSE06 has only a point at the r²SCAN+rVV10 top, and is much lower there. Its own top may lie elsewhere on that path and be higher.", "r²SCAN+rVV10": 13.0, "r²SCAN": 6.0, "PBEsol": 14.4, "LDA": 18.5, "HSE06": 3.6}, {"member": "Ba", "note": "Its own record lists a doubt. In r²SCAN no saddle was found near the free path's top, so it has no value there. On the free path HSE06 has only a point at the r²SCAN+rVV10 top, and is much lower there. Its own top may lie elsewhere on that path and be higher.", "r²SCAN+rVV10": 3.1, "PBEsol": 5.8, "LDA": 9.8, "HSE06": 1.0}, {"member": "Zn", "r²SCAN+rVV10": 29.2, "r²SCAN": 25.8, "PBEsol": 27.8, "LDA": 24.0, "HSE06": 25.5}], "agreement": {"margin": 2.0, "all methods": {"on_each_member's_sign": {"agree": 4, "disagree": 0, "too_close_to_tell": 1}, "on_each_pair's_order": {"agree": 8, "disagree": 1, "too_close_to_tell": 1}}, "PBEsol against r²SCAN+rVV10": {"on_each_member's_sign": {"agree": 5, "disagree": 0}, "on_each_pair's_order": {"agree": 9, "disagree": 0, "too_close_to_tell": 1}, "mean_difference": 0.6, "mean_absolute_difference_as_percent_of_the_mean_size": 7.6, "mean_absolute_difference_in_changes_between_members_as_percent_of_their_mean_size": 13.2}, "LDA against r²SCAN+rVV10": {"on_each_member's_sign": {"agree": 5, "disagree": 0}, "on_each_pair's_order": {"agree": 9, "disagree": 1}, "mean_difference": 2.44, "mean_absolute_difference_as_percent_of_the_mean_size": 21.5, "mean_absolute_difference_in_changes_between_members_as_percent_of_their_mean_size": 34.7}, "HSE06 against r²SCAN+rVV10": {"on_each_member's_sign": {"agree": 4, "disagree": 0, "too_close_to_tell": 1}, "on_each_pair's_order": {"agree": 9, "disagree": 0, "too_close_to_tell": 1}, "mean_difference": -6.94, "mean_absolute_difference_as_percent_of_the_mean_size": 33.0, "mean_absolute_difference_in_changes_between_members_as_percent_of_their_mean_size": 26.6}, "r²SCAN against r²SCAN+rVV10": {"on_each_member's_sign": {"agree": 4, "disagree": 0}, "on_each_pair's_order": {"agree": 6, "disagree": 0}, "mean_difference": -5.75, "mean_absolute_difference_as_percent_of_the_mean_size": 22.5, "mean_absolute_difference_in_changes_between_members_as_percent_of_their_mean_size": 15.4}}}, {"quantity": "the polarisation that reverses by the tetragonal structure, in μC/cm²", "methods_and_checks": ["DFT, from structures that the learned potential PET-MAD proposed. Each semilocal functional has its own relaxations, and any other method is a single point on those of r²SCAN+rVV10. The nearest checks against measurements follow, for r²SCAN+rVV10. The polarisation by the tetragonal route, against spontaneous ones inferred from Y-doped HfO2 films: 12% off on 3 values (mark 20%). This met our marks. That polarisation, against √3 times the remanent one of (111) HfO2 films with Ce, Y or Zr: 2.1 times as large on 5 values (mark 20%); the changes are 46% off; 2 of 2 go the right way. This missed our marks. A remanent value counts only the part of a film that is polar and switches."], "members": [{"member": "Mg", "r²SCAN+rVV10": 53.1, "r²SCAN": 50.4, "PBEsol": 53.5, "LDA": 56.2}, {"member": "Ca", "r²SCAN+rVV10": 52.7, "r²SCAN": 50.2, "PBEsol": 53.2, "LDA": 55.7}, {"member": "Sr", "r²SCAN+rVV10": 51.0, "r²SCAN": 47.9, "PBEsol": 51.5, "LDA": 54.1}, {"member": "Ba", "r²SCAN+rVV10": 42.8, "r²SCAN": 36.1, "PBEsol": 45.9, "LDA": 51.2}, {"member": "Zn", "r²SCAN+rVV10": 52.7, "r²SCAN": 49.9, "PBEsol": 52.9, "LDA": 55.6}], "agreement": {"margin": 0.3, "all methods": {"on_each_member's_sign": {"agree": 5, "disagree": 0}, "on_each_pair's_order": {"agree": 8, "disagree": 0, "too_close_to_tell": 2}}, "r²SCAN against r²SCAN+rVV10": {"on_each_member's_sign": {"agree": 5, "disagree": 0}, "on_each_pair's_order": {"agree": 8, "disagree": 0, "too_close_to_tell": 2}, "mean_difference": -3.56, "mean_absolute_difference_as_percent_of_the_mean_size": 7.1, "mean_absolute_difference_in_changes_between_members_as_percent_of_their_mean_size": 39.5}, "PBEsol against r²SCAN+rVV10": {"on_each_member's_sign": {"agree": 5, "disagree": 0}, "on_each_pair's_order": {"agree": 8, "disagree": 0, "too_close_to_tell": 2}, "mean_difference": 0.94, "mean_absolute_difference_as_percent_of_the_mean_size": 1.9, "mean_absolute_difference_in_changes_between_members_as_percent_of_their_mean_size": 26.5}, "LDA against r²SCAN+rVV10": {"on_each_member's_sign": {"agree": 5, "disagree": 0}, "on_each_pair's_order": {"agree": 9, "disagree": 0, "too_close_to_tell": 1}, "mean_difference": 4.1, "mean_absolute_difference_as_percent_of_the_mean_size": 8.1, "mean_absolute_difference_in_changes_between_members_as_percent_of_their_mean_size": 49.8}}}, {"quantity": "the polarisation that reverses across the cation planes, in μC/cm²", "methods_and_checks": ["DFT, from structures that the learned potential PET-MAD proposed. Each semilocal functional has its own relaxations, and any other method is a single point on those of r²SCAN+rVV10. The nearest checks against measurements follow, for r²SCAN+rVV10. The polarisation by the tetragonal route, against spontaneous ones inferred from Y-doped HfO2 films: 12% off on 3 values (mark 20%). This met our marks. That polarisation, against √3 times the remanent one of (111) HfO2 films with Ce, Y or Zr: 2.1 times as large on 5 values (mark 20%); the changes are 46% off; 2 of 2 go the right way. This missed our marks. A remanent value counts only the part of a film that is polar and switches."], "members": [{"member": "Mg", "r²SCAN+rVV10": 68.8, "r²SCAN": 70.8, "PBEsol": 68.6, "LDA": 68.1}, {"member": "Ca", "r²SCAN+rVV10": 67.6, "r²SCAN": 69.3, "PBEsol": 67.5, "LDA": 67.1}, {"member": "Sr", "r²SCAN+rVV10": 68.1, "r²SCAN": 70.2, "PBEsol": 68.1, "LDA": 67.5}, {"member": "Ba", "r²SCAN+rVV10": 79.1, "r²SCAN": 81.7, "PBEsol": 77.5, "LDA": 73.2}, {"member": "Zn", "r²SCAN+rVV10": 69.0, "r²SCAN": 71.0, "PBEsol": 69.0, "LDA": 68.5}], "agreement": {"margin": 0.3, "all methods": {"on_each_member's_sign": {"agree": 5, "disagree": 0}, "on_each_pair's_order": {"agree": 9, "disagree": 0, "too_close_to_tell": 1}}, "r²SCAN against r²SCAN+rVV10": {"on_each_member's_sign": {"agree": 5, "disagree": 0}, "on_each_pair's_order": {"agree": 9, "disagree": 0, "too_close_to_tell": 1}, "mean_difference": 2.08, "mean_absolute_difference_as_percent_of_the_mean_size": 2.9, "mean_absolute_difference_in_changes_between_members_as_percent_of_their_mean_size": 7.9}, "PBEsol against r²SCAN+rVV10": {"on_each_member's_sign": {"agree": 5, "disagree": 0}, "on_each_pair's_order": {"agree": 9, "disagree": 0, "too_close_to_tell": 1}, "mean_difference": -0.38, "mean_absolute_difference_as_percent_of_the_mean_size": 0.5, "mean_absolute_difference_in_changes_between_members_as_percent_of_their_mean_size": 14.2}, "LDA against r²SCAN+rVV10": {"on_each_member's_sign": {"agree": 5, "disagree": 0}, "on_each_pair's_order": {"agree": 9, "disagree": 0, "too_close_to_tell": 1}, "mean_difference": -1.64, "mean_absolute_difference_as_percent_of_the_mean_size": 2.3, "mean_absolute_difference_in_changes_between_members_as_percent_of_their_mean_size": 46.0}}}]}